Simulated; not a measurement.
{"formula": "Ba2InSe4", "space_group": "P2_1/m", "property": "relaxed structure and formation energy", "method": {"name": "r²SCAN+rVV10", "program": "dft"}, "notes": ["A learned potential took the relaxation's first steps, and DFT finished it. No distortion of lower symmetry was looked for, except any that an order of spins or orbitals brings, so the crystal may be unstable against one.", "The hull is built from a list of measured and predicted phases of these elements, in the same method. Most of those were relaxed by a learned potential and then loosely by DFT, which in a few left the potential's cell as it was.", "The states at the Fermi level are averaged over about 0.1 eV.", "A label such as Ba1 counts that element's sites, in the structure's order.", "The formation energy is relative to bcc Ba, fcc In and trigonal Se."], "values": {"formation_energy_eV_per_atom": -1.625, "energy_above_hull_meV_per_atom": 45, "cohesive_energy_eV_per_atom": 4.18, "band_gap_eV": 0.0, "states_at_fermi_level_per_eV_per_atom": 0.07, "unenhanced_sommerfeld_coefficient_mJ_per_K2_per_mol_of_atoms": 0.17, "density_g_per_cm3": 5.38, "volume_Å3_per_atom": 31.09, "magnetic_order": "none", "dimensions_of_bonding": 3, "is_polar": false, "nearest_neighbours_Å": {"In–Se": 2.54, "Ba–Se": 3.28}, "neighbours": {"Ba1": "8 Se at 3.28 to 3.44 Å", "Ba2": "8 Se at 3.29 to 3.42 Å", "In": "4 Se (1 at 2.54, 1 at 2.55 and 2 at 2.62 Å) [InSe₄, with angles of 81, 110, 112 and 124°]", "Se1": "1 In at 2.54 Å and 4 Ba (1 at 3.37, 2 at 3.41 and 1 at 3.42 Å)", "Se2": "1 In at 2.55 Å and 4 Ba (1 at 3.28, 1 at 3.29 and 2 at 3.34 Å)", "Se3": "1 In at 2.62 Å, 1 Se at 2.88 Å (In–Se–Se 130°) and 4 Ba (1 at 3.39, 2 at 3.40 and 1 at 3.44 Å)"}, "shortest_distances_of_other_pairs_Å": {"Ba–In": 3.67}, "lowest_mixture_of_other_formulas": [{"formula": "Ba2In2Se5", "space_group": "Pbca", "share_of_atoms": 0.643, "formation_energy_eV_per_atom": -1.519, "structure_is_from": "the Materials Project"}, {"formula": "BaSe", "space_group": "Fm-3m", "share_of_atoms": 0.214, "formation_energy_eV_per_atom": -2.395, "structure_is_from": "the Materials Project"}, {"formula": "BaSe3", "space_group": "P-42_1m", "share_of_atoms": 0.143, "formation_energy_eV_per_atom": -1.266, "structure_is_from": "the Materials Project"}], "energy_above_that_mixture_meV_per_atom": 45}, "structure": {"cell": {"a": 7.746, "b": 6.269, "c": 9.426, "beta": 107.98}, "sites": [["Ba", "2e", 0.2268, 0.25, 0.4371], ["Ba", "2e", 0.2612, 0.25, 0.9352], ["In", "2e", 0.7626, 0.25, 0.8144], ["Se", "2e", 0.9194, 0.25, 0.0938], ["Se", "2e", 0.9277, 0.25, 0.619], ["Se", "4f", 0.4917, 0.5201, 0.7388]], "relaxed_in": "r²SCAN+rVV10", "before_relaxation": {"source": "a calculated one from the Alexandria database", "space_group": "P2_1/m", "cell": {"a": 7.927, "b": 6.334, "c": 9.576, "beta": 107.69}, "sites": [["Ba", "2e", 0.2298, 0.25, 0.4391], ["Ba", "2e", 0.2578, 0.25, 0.9339], ["In", "2e", 0.7645, 0.25, 0.8158], ["Se", "2e", 0.9211, 0.25, 0.0929], ["Se", "2e", 0.9283, 0.25, 0.6203], ["Se", "4f", 0.4957, 0.5199, 0.7411]]}}, "notes_on_the_results": {"notes": ["Through its 8 Se, Ba1 shares faces with 2 Ba, edges with 6 Ba and 3 In, and corners with 6 Ba and 2 In. Through its 8 Se, Ba2 shares faces with 2 Ba, edges with 6 Ba and 4 In, and corners with 6 Ba. Through its 4 Se, In shares edges with 7 Ba, and corners with 2 Ba.", "Another structure of this formula, one built by analogy with a form of Ba₂InS₄, in space group P-1, lies 43 meV per atom below the crystal. That structure has a formation energy of −1.668 eV per atom and 31.6 Å³ per atom, and is listed with 28 atoms in its primitive cell. On its own mesh of k-points, that structure's gap is 1.4 eV in r²SCAN+rVV10.", "No moments survive from a start with parallel spins."], "on_the_method": {"known_error": "On compounds with a large volume per atom in our tests, it missed measured formation enthalpies by 0.06 eV per atom and volumes by 1.7% on average. Its competing phases and elements may have used any of our builds. Put on one zero, their energies agreed within 0.13 meV per atom in nine of ten, but about one magnetic run in fifty ended in another state."}}, "run_times": {"relaxation_and_ground_state": ["The learned potential PET-MAD, first guess at the structure, which DFT may not use (14 atoms): 9 s on 4 vCPUs (Intel Xeon).", "r²SCAN+rVV10 single point (14 atoms, 24 k-points, spin-polarised): 23 s on 4 vCPUs (AMD EPYC).", "r²SCAN+rVV10 single point, 3 runs (14 atoms): from 8 s (80 k-points, light settings) to 17 s (200 k-points) on 16 vCPUs (AMD EPYC), summing to 38 s.", "r²SCAN+rVV10 relaxation (14 atoms, 90 k-points, 6 steps): 21 s on 16 vCPUs (AMD EPYC).", "r²SCAN+rVV10 single point with band energies (14 atoms, 120 k-points, bands at 180 k-points): 37 s on 16 vCPUs (AMD EPYC).", "Together these used 28 vCPU-minutes."]}}